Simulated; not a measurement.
{"formula": "Ag5BiF8", "space_group": "I-4m2", "property": "phonon spectrum", "method": {"name": "harmonic phonons by finite displacements in r²SCAN", "program": "Our DFT code for the forces and phonopy 4.13 for the interpolation, with our own scripts for the force constants and sums", "known_error": "In our tests of r²SCAN, 11 of 136 crystals with a measured structure had an imaginary mode, and in 7 crystals whose lowest mode was at 20i to 73i cm⁻¹, VASP's lay within 9 cm⁻¹ of it."}, "notes": ["The force constants are from frozen waves at 4 distinct wavevectors, on a superlattice that is at least 12 Å across.", "The LO–TO splitting is from Born charges and ε∞ found by perturbation theory in our DFT code with r²SCAN.", "The zone's boundary is listed only where a wave doubles the cell.", "The dispersion's lines are in the reciprocal axes of the conventional cell, and run from Γ up to the wave that doubles the primitive cell. A point with * is interpolated, which is least sure for the lowest branches, and can make a real mode imaginary. At ζ = 0 the longitudinal modes have their shift for that direction.", "A negative frequency is an imaginary one.", "Wavevectors q are in the reciprocal axes of the conventional cell.", "The vibrations are calculated without spin–orbit coupling, which can shift them with such heavy atoms.", "The remaining notes are on the crystal's structure and ground state.", "r²SCAN puts Cu's and Ag's filled d levels too high, so such a compound's gap is typically 1 to 2 eV too narrow, and can close."], "caution": "Some of these results are doubtful; see the notes after them.", "values": {"has_imaginary_modes": true, "most_imaginary_frequency_cm-1": -15, "most_imaginary_at": "Γ", "highest_frequency_cm-1": 406, "optical_frequencies_at_gamma_cm-1": [-15, 29, 29, 47, 67, 75, 76, 76, 76, 91, 91, 98, 103, 108, 108, 126, 133, 133, 134, 173, 181, 183, 183, 184, 195, 195, 210, 221, 221, 222, 229, 245, 245, 261, 285, 285, 309, 316, 404], "frequencies_at_zone_boundary_cm-1": {"q = (1/2, 1/2, 0)": [11, 16, 30, 37, 49, 53, 55, 61, 65, 67, 68, 85, 86, 94, 99, 103, 104, 108, 121, 124, 139, 142, 142, 174, 180, 181, 190, 190, 197, 207, 220, 228, 238, 246, 273, 284, 284, 298, 303, 307, 325, 397], "q = (1/2, 0, 1/2)": [15, 36, 39, 45, 47, 47, 63, 64, 69, 72, 76, 79, 81, 82, 95, 106, 107, 109, 118, 124, 129, 137, 143, 168, 170, 185, 189, 196, 214, 216, 224, 234, 237, 254, 257, 267, 281, 284, 298, 322, 338, 400], "q = (0, 0, 1)": [25, 25, 25, 34, 41, 45, 46, 46, 53, 53, 82, 90, 90, 101, 103, 103, 104, 105, 125, 137, 143, 143, 172, 172, 184, 185, 188, 197, 206, 206, 210, 228, 228, 257, 257, 260, 276, 276, 297, 315, 347, 396]}, "dispersion_cm-1": {"(ζ, 0, 0)": {"ζ = 0": [-15, 0, 0, 0, 29, 29, 47, 67, 75, 76, 76, 76, 91, 97, 98, 103, 108, 109, 126, 133, 133, 134, 173, 181, 183, 184, 192, 195, 210, 211, 221, 222, 229, 238, 245, 261, 281, 285, 309, 316, 339, 404], "ζ = 1/2*": [15, 17, 24, 34, 40, 49, 54, 61, 64, 67, 72, 85, 87, 89, 91, 102, 112, 113, 122, 127, 140, 141, 171, 172, 180, 187, 188, 195, 199, 203, 222, 229, 229, 251, 251, 268, 281, 281, 303, 313, 347, 398], "ζ = 1": [25, 25, 25, 34, 41, 45, 46, 46, 53, 53, 82, 90, 90, 101, 103, 103, 104, 105, 125, 137, 143, 143, 172, 172, 184, 185, 188, 197, 206, 206, 210, 228, 228, 257, 257, 260, 276, 276, 297, 315, 347, 396]}, "(ζ, ζ, 0)": {"ζ = 0": [-15, 0, 0, 0, 29, 29, 47, 67, 75, 76, 76, 76, 91, 97, 98, 103, 108, 109, 126, 133, 133, 134, 173, 181, 183, 184, 192, 195, 210, 211, 221, 222, 229, 238, 245, 261, 281, 285, 309, 316, 339, 404], "ζ = 1/4*": [5, 17, 26, 30, 37, 49, 53, 57, 65, 70, 75, 76, 92, 95, 102, 106, 107, 111, 115, 126, 138, 142, 158, 174, 179, 185, 189, 194, 201, 203, 218, 227, 238, 247, 264, 272, 278, 286, 310, 310, 335, 401], "ζ = 1/2": [11, 16, 30, 37, 49, 53, 55, 61, 65, 67, 68, 85, 86, 94, 99, 103, 104, 108, 121, 124, 139, 142, 142, 174, 180, 181, 190, 190, 197, 207, 220, 228, 238, 246, 273, 284, 284, 298, 303, 307, 325, 397]}, "(0, 0, ζ)": {"ζ = 0": [-15, 0, 0, 0, 29, 29, 52, 67, 75, 76, 76, 76, 91, 91, 98, 103, 108, 108, 126, 133, 133, 138, 173, 183, 183, 184, 195, 195, 209, 221, 221, 222, 229, 245, 245, 261, 285, 285, 308, 316, 338, 404], "ζ = 1/2*": [19, 19, 20, 40, 60, 60, 60, 61, 69, 69, 77, 78, 78, 93, 93, 98, 100, 113, 118, 125, 134, 134, 153, 176, 176, 178, 202, 202, 212, 213, 225, 225, 236, 250, 252, 252, 283, 283, 300, 328, 333, 406], "ζ = 1": [25, 25, 25, 34, 41, 45, 46, 46, 53, 53, 82, 90, 90, 101, 103, 103, 104, 105, 125, 137, 143, 143, 172, 172, 184, 185, 188, 197, 206, 206, 210, 228, 228, 257, 257, 260, 276, 276, 297, 315, 347, 396]}}, "density_of_states": {"bin_width_cm-1": 25, "percent_of_modes": [3, 11, 11, 10, 11, 7, 5, 8, 8, 6, 6, 7, 3, 2, 0, 1, 1], "percent_imaginary": 0.1}, "mean_frequency_cm-1": null, "zero_point_energy_meV_per_atom": null, "vibrational_entropy_J_per_K_mol_atoms": null, "isochoric_heat_capacity_J_per_K_mol_atoms": null}, "structure": {"cell": {"a": 7.478, "c": 7.419}, "sites": [["Ag", "2a", 0, 0, 0], ["Ag", "8i", 0.249, 0, 0.328], ["Bi", "2c", 0, 0.5, 0.25], ["F", "8i", 0.2051, 0, 0.6539], ["F", "8i", 0.3168, 0, 0.0143]], "relaxed_in": "r²SCAN", "starting_structure": "a calculated one from the Alexandria database"}, "ground_state": {"method": "r²SCAN", "program": "our DFT code", "energy_above_hull_meV_per_atom": 7, "magnetic_order": "none"}, "notes_on_the_results": {"notes": ["There are imaginary modes at 1 of the 4 wavevectors that were calculated. The lowest calculated mode is 15i cm⁻¹ at Γ. It has 86% of its kinetic energy on Ag and 14% on F, and moves the atoms mostly perpendicular to c. Ag moves furthest. So the crystal would probably distort at 0 K, unless zero-point motion prevents it. Heat can make such a structure stable, which harmonic phonons can't show.", "The optical frequencies at Γ are without the shift of the longitudinal modes, which takes none above the highest.", "The sums over the modes don't count as values, since they need every mode to be real. With every imaginary mode taken as a real one of the same size, the sums over the zone give a mean frequency of 157 cm⁻¹, a zero-point energy of 29.2 meV per atom, and at 298 K an entropy of 38.6 and a heat capacity of 23.4 J/(K·mol of atoms). The lowest gap in the spectrum runs from 347 to 395 cm⁻¹.", "The remaining notes are on the crystal's structure and ground state.", "Another structure of this formula, one built by analogy with a form of TlAg₅F₈, in space group I-4, lies 6 meV per atom below the crystal."]}, "run_times": {"this_property": ["Our DFT code, r²SCAN single point (14 atoms, 6×6×6 k-mesh): 23 s on 4 vCPUs (AMD EPYC).", "Our DFT code, r²SCAN single point, 59 runs: from 16 s (14 atoms, 6×6×6 k-mesh) to 72 s (28 atoms, 108 k-points) on 16 vCPUs (AMD EPYC), summing to 46 min.", "Our DFT code, r²SCAN DFPT permittivity and Born charges with their ground state (14 atoms, 72 k-points, further k-points of its own for the field's response): 57 s on 4 vCPUs (AMD EPYC).", "phonopy, phonon spectrum and thermal properties from given force constants (14 atoms): 3 s on 4 vCPUs (AMD EPYC).", "phonopy, phonon density of states from given force constants (14 atoms): 2 s on 4 vCPUs (AMD EPYC).", "phonopy, phonon dispersion from given force constants (14 atoms): 2 s on 4 vCPUs (AMD EPYC).", "Together these used 12 vCPU-hours."]}}